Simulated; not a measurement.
{"formula": "PdBrCl", "space_group": "P2_1/c", "property": "spin–orbit splittings at the band edges", "method": {"name": "r²SCAN with spin–orbit coupling", "program": "dft", "known_error": "In our tests on 11 semiconductors with no atom heavier than tellurium, r²SCAN's split-off energies were typically 5% under the measured ones (in Carrier and Wei, arXiv:cond-mat/0403409), while its gaps are usually too narrow, and its spin splittings have had only one test against measurement (Sakano et al., arXiv:1205.3005)."}, "notes": ["The bands, and so the gap, were made self-consistent with spin–orbit coupling, with no atom moved.", "The crystal has an inversion, which with time reversal keeps every level twofold, so no band's spins are split.", "Coordinates of k are in the reciprocal axes of the conventional cell.", "The remaining notes are on the crystal's structure and ground state.", "In our tests on compounds of Rh, Ir, Pd, Pt or Au with oxygen or a halogen, the gap in r²SCAN+rVV10 was typically 30 to 50% narrower than HSE06's, which may itself be too wide."], "caution": "The crystal's structure or ground state is in some doubt; see the notes after the results.", "structure": {"cell": {"a": 5.945, "b": 7.991, "c": 6.322, "beta": 103.33}, "sites": [["Pd", "4e", 0.248, 0.1304, -0.0008], ["Br", "4e", 0.0143, 0.5779, 0.2617], ["Cl", "4e", 0.4679, 0.178, 0.7426]], "relaxed_in": "r²SCAN+rVV10", "starting_structure": "a calculated one, made by putting other elements into a structure from the Materials Project or the Crystallography Open Database and relaxing it with the learned potential PET-OMat"}, "values": {"r²SCAN_gap_without_the_coupling_eV": 1.16, "r²SCAN_gap_with_the_coupling_eV": 1.14, "valence_top_at": "near k = (0.04, 0.25, 0.04)", "conduction_bottom_at": "near k = (0, 0, 0.46)", "valence_spin_splitting_meV": 0, "valence_spin_splitting_coefficient_α_eV_Å": 0, "conduction_spin_splitting_meV": 0, "conduction_spin_splitting_coefficient_α_eV_Å": 0}, "ground_state": {"method": "r²SCAN+rVV10", "program": "dft", "energy_above_hull_meV_per_atom": 13, "magnetic_order": "none"}, "notes_on_the_results": {"notes": ["Without the coupling, neither edge is a threefold level that lies clear of the other bands, so no split-off energy is given.", "The remaining notes are on the crystal's structure and ground state.", "The crystal's relaxation moved far from the starting structure."]}, "run_times": {"this_property": ["r²SCAN single point, 2 runs (12 atoms): 4 s (36 k-points) and 24 s (144 k-points) on 4 vCPUs.", "r²SCAN single point with band energies, 3 runs (12 atoms, 36 k-points): from 6 s (bands at 55 k-points) to 15 s (bands at 85 k-points) on 16 vCPUs, summing to 30 s.", "r²SCAN single point with band energies, 3 runs (12 atoms, 36 k-points): from 13 s (bands at 30 k-points) to 13 s (bands at 25 k-points) on 4 vCPUs (Intel Xeon), summing to 39 s.", "r²SCAN+SOC single point with band energies (12 atoms, 36 k-points, with a search for the band edges over many further k-points): 7 s on 16 vCPUs (AMD EPYC).", "Together these used 14 vCPU-minutes."]}}